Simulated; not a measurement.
{"formula": "Cm2O2S", "space_group": "P-3m1", "property": "relaxed structure and formation energy", "method": {"name": "r²SCAN", "program": "dft", "known_error": "On compounds of Pa to Cm in our tests, with or without rVV10, it missed over 50 measured formation enthalpies by 0.07 to 0.08 eV per atom and 147 volumes by 2.2% on average."}, "notes": ["DFT took every step of the relaxation. No distortion of lower symmetry was looked for, except any that an order of spins or orbitals brings, so the crystal may be unstable against one.", "The values with spin–orbit coupling rest on a further run, with no atom moved and the spins started along c. All the others leave it out. With Pa to Cm we haven't tested the coupling's effect on the formation energy against measurement, and it can differ much between functionals and between programs.", "The hull is built from a list of measured and predicted phases of these elements, in the same method. Most of those were relaxed by a learned potential and then loosely by DFT, which in a few left the potential's cell as it was.", "In our tests the cohesive energies of Th to Cm missed by up to 1 eV per atom.", "The density takes Cm's mass number as 247.", "Rough estimates, from structures that learned potentials relaxed, put some other structures of this formula higher, and DFT didn't calculate them.", "Nearly all the compounds of Cm from which the hull is built are copies of like elements' compounds, so a missing competing phase is likelier than usual.", "Curium has no stable isotope, so this crystal is radioactive.", "Its gap is called direct or indirect in the zone of the magnetic cell, which is 4 times as large as the crystal's primitive cell and folds its bands.", "The gap in r²SCAN is typically 20 to 30% too narrow, by our tests.", "With spin–orbit coupling a gap in r²SCAN is usually too narrow, so it needn't be nearer the real one than the gap without.", "r²SCAN can choose the wrong magnetic order, or give one to a crystal that really has none."], "values": {"formation_energy_eV_per_atom": -3.265, "energy_above_hull_meV_per_atom": 0, "cohesive_energy_eV_per_atom": 6.5, "band_gap_eV": 2.75, "gap_is_direct": false, "least_direct_gap_eV": 2.83, "density_g_per_cm3": 10.36, "volume_Å3_per_atom": 17.9, "magnetic_order": "antiferromagnetic", "kind_of_order_is_decided_in_this_method": true, "net_moment_μB_per_formula_unit": 0.0, "formation_energy_with_spin_orbit_eV_per_atom": -3.242, "band_gap_with_spin_orbit_eV": 2.5, "dimensions_of_bonding": 3, "is_polar": false, "nearest_neighbours_Å": {"Cm–O": 2.34, "Cm–S": 2.94}, "neighbours": {"Cm": "4 O (3 at 2.34 and 1 at 2.35 Å) and 3 S at 2.94 Å", "O": "4 Cm (3 at 2.34 and 1 at 2.35 Å)", "S": "6 Cm at 2.94 Å"}, "shortest_distances_of_other_pairs_Å": {"Cm–Cm": 3.74}, "lowest_mixture_of_other_formulas": [{"formula": "Cm2O3", "space_group": "Ia-3", "share_of_atoms": 0.5, "formation_energy_eV_per_atom": -3.499, "structure_is_by_analogy": true}, {"formula": "Cm2OS2", "space_group": "P2_1/c", "share_of_atoms": 0.5, "formation_energy_eV_per_atom": -2.758, "structure_is_by_analogy": true}], "energy_above_that_mixture_meV_per_atom": -136}, "structure": {"cell": {"a": 3.914, "c": 6.746}, "sites": [["Cm", "2d", "1/3", "2/3", 0.2795], ["O", "2d", "1/3", "2/3", 0.6283], ["S", "1a", 0, 0, 0]], "relaxed_in": "r²SCAN", "before_relaxation": {"source": "a guess, made by putting other elements into another crystal's structure, with its cell estimated from like compounds, by learned potentials and a fit to DFT's volumes", "space_group": "P-3m1", "cell": {"a": 3.944, "c": 6.711}, "sites": [["Cm", "2d", "1/3", "2/3", 0.2768], ["O", "2d", "1/3", "2/3", 0.6261], ["S", "1a", 0, 0, 0]]}}, "notes_on_the_results": {"notes": ["Through its 4 O and 3 S, Cm shares edges with 12 Cm, and corners with 3 Cm.", "The formation energy is relative to antiferromagnetic distorted double hcp Cm, O₂ molecules and orthorhombic S₈.", "The relaxed crystal is itself among the listed phases, one built by analogy with a form of Pu₂O₂S."]}, "run_times": {"relaxation_and_ground_state": ["r²SCAN single point, 12 runs (spin-polarised): from 6 s (5 atoms, 75 k-points, light settings) to 24 s (5 atoms, 450 k-points) on 4 vCPUs, summing to 2.5 min.", "r²SCAN single point, 3 runs (spin-polarised): from 11 s (20 atoms, 36 k-points, light settings) to 43 s (20 atoms, 144 k-points) on 16 vCPUs (AMD EPYC), summing to 72 s.", "r²SCAN relaxation (5 atoms, 144 k-points, spin-polarised, 7 steps): 60 s on 4 vCPUs (Intel Xeon).", "r²SCAN relaxation, 2 runs (spin-polarised): 61 s (10 atoms, 288 k-points, 5 steps) and 2.9 min (20 atoms, 144 k-points, 6 steps) on 16 vCPUs (AMD EPYC).", "r²SCAN single point with band energies, 3 runs (20 atoms, spin-polarised): from 19 s (3×3×3 k-mesh, bands at 14 k-points) to 58 s (144 k-points, bands at 72 k-points) on 16 vCPUs (AMD EPYC), summing to 2.1 min.", "r²SCAN+SOC single point with band energies, 2 runs (20 atoms, 3×3×3 k-mesh): 3.2 min (bands at 14 k-points) and 15 min (with a search for the band edges over many further k-points) on 16 vCPUs (AMD EPYC).", "Together these used 7.0 vCPU-hours."]}}